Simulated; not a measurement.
{"formula": "C14H18Cl4", "space_group": "P2_1/c", "property": "band gap", "method": {"name": "HSE06, without phonons or spin–orbit coupling, but for the values that name the coupling", "program": "dft", "known_error": "In our tests on crystals of molecules or rare-gas atoms, HSE06's gap was 2 to 4.6 eV narrower than our G₀W₀'s and 3.8 narrower than one measured band gap, though 0.3 above one edge of absorption."}, "notes": ["Coordinates of k are in the reciprocal axes of the conventional cell."], "values": {"band_gap_eV": 5.36, "gap_type": "indirect", "valence_top_at": "Γ", "conduction_bottom_at": "zone-boundary point k = (0.5, 0, 0)", "least_direct_gap_eV": 5.45, "least_direct_gap_at": "zone-boundary point k = (0.5, 0, 0)", "band_gap_with_spin_orbit_eV": 5.36}, "structure": {"cell": {"a": 6.398, "b": 14.456, "c": 8.145, "beta": 106.28}, "sites": [["C", "4e", 0.0241, 0.0146, 0.1723], ["C", "4e", 0.1669, 0.5409, 0.4484], ["C", "4e", 0.194, 0.5265, 0.6225], ["C", "4e", 0.2206, 0.6934, 0.852], ["C", "4e", 0.369, 0.1779, 0.5773], ["C", "4e", 0.4007, 0.555, 0.7524], ["C", "4e", 0.4124, 0.659, 0.7948], ["H", "4e", 0.0425, 0.0262, 0.3073], ["H", "4e", 0.067, 0.6803, 0.7556], ["H", "4e", 0.2334, 0.7332, 0.3828], ["H", "4e", 0.2375, 0.1485, 0.621], ["H", "4e", 0.2976, 0.573, 0.4076], ["H", "4e", 0.3605, 0.1509, 0.4505], ["H", "4e", 0.4057, 0.6973, 0.6773], ["H", "4e", 0.42, 0.5154, 0.87], ["H", "4e", 0.4597, 0.0386, 0.7949], ["Cl", "4e", 0.2027, 0.6351, 0.0448], ["Cl", "4e", 0.3104, 0.2, 0.0496]], "relaxed_in": "r²SCAN+rVV10", "starting_structure": "a measured one from the Crystallography Open Database"}, "ground_state": {"method": "r²SCAN+rVV10", "program": "dft", "energy_above_hull_meV_per_atom": 92, "band_gap_eV": 4.57, "magnetic_order": "none"}, "notes_on_the_results": {"notes": ["Spin–orbit coupling doesn't change the gap in r²SCAN on this structure, and so is taken not to change HSE06's.", "The remaining notes are on the crystal's structure and ground state.", "Its volume ends 7% smaller than in the measured structure from which it began. The calculation leaves out thermal and zero-point expansion."]}, "run_times": {"this_property": ["HSE06 single point with band energies (72 atoms, 10 k-points, bands at 6 k-points): 23 s on 32 vCPUs (AMD EPYC).", "r²SCAN single point, 2 runs (72 atoms): 6 s (12 k-points) and 19 s (60 k-points) on 16 vCPUs (AMD EPYC).", "r²SCAN single point with band energies, 2 runs (72 atoms, 12 k-points): 15 s (bands at 22 k-points) and 29 s (bands at 81 k-points) on 16 vCPUs (AMD EPYC).", "r²SCAN+SOC single point with band energies (72 atoms, 12 k-points, with a search for the band edges over many further k-points): 44 s on 16 vCPUs (AMD EPYC).", "Together these used 42 vCPU-minutes.", "Of these, the runs added for a study of the band edges with spin–orbit coupling (methods run: r²SCAN, r²SCAN+SOC) used 30 vCPU-minutes.", "A calculation may also rest on runs that weren't added for it."]}}